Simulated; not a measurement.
{"material": "amorphous SiO₂/largely crystalline HfO₂ with an oxide layer of 75% La and 25% Al", "family": "dipole layers between amorphous silica and largely crystalline hafnia", "design": {"dopant": "La", "codopant": "Al", "share": 25}, "added_cations_1e14_per_cm2": {"Al": 1.81, "La": 5.44}, "method": "Learned potentials made this structure. NEP89 quenched the two films, and PET-MAD relaxed them, and then, with every mass set to 25 u, melted the middle of the stack at 5000 K, held it at 3200 K for 4.5 ps, cooled it to 1400 K in 9 ps and then to 100 K, and relaxed it. r²SCAN at 500 eV (PAW, Γ point, dipole correction) then relaxed it for up to 12 steps, towards 0.12 eV/Å. Atoms tagged 0 stayed where the potentials put them, and those tagged 2 moved as one body. The undoped stacks' and crystalline oxides' values were calculated beforehand in the DFT code, with the same PAW files. A threshold shift is the vacuum step of a blank, which is the same stack with a layer of HfO₂, less this stack's.", "check_against_measurements": "This method missed its check: for six elements, differences between mean shifts were 0.32 V off, where 0.25 was allowed and predicting no change gives 0.44. That supports a large change's direction, and not its size. The other quantities are unchecked. Measured with Al alone, in other stacks: +40 mV for each 10¹⁴/cm² (Suarez-Segovia et al., IEEE Electron Device Letters), and +0.12 V for 0.56 nm of its oxide (Zheng et al., IEEE Transactions on Electron Devices, 2022).", "limits": "There is no silicon channel, gate metal or fixed charge, and the layer was put at the interface by hand. The potentials have no explicit long-range electrostatics. PET-MAD's energies favour large dipoles more than r²SCAN's do, so it probably exaggerates differences between layers. The slab's free faces can set its gap. The melt's height is fixed by an assumed volume for each oxide, which the added thickness mostly repeats.", "note": "This is one small glass. Its step scatters from glass to glass by 0.6 to 1.2 V, depending on the layer, so only the mean of many is a prediction. A state's shares are as the DFT code divides it among the atoms, and another division would give other shares.", "zero_of_the_shifts": "The blank only adds HfO₂ to HfO₂, which should shift nothing, yet its vacuum step lies 0.26 ± 0.05 V from that of the stack with no layer, for an unknown cause. So the zero of these shifts is unsure by about that much, and those from the blank were mostly more negative than the measured ones.", "threshold_shift_of_all_cells_V": {"mean": -0.486, "standard_error": 0.073, "cells": 128, "mean_from_the_stack_with_no_layer": -0.221}, "r2SCAN": {"vacuum_step_hafnia_less_silica_eV": -1.433, "slab_gap_eV": 4.387, "highest_filled_state_shares": {"Si": 0.01, "O": 0.9, "Hf": 0.01, "Al": 0.0, "La": 0.08}, "lowest_empty_state_shares": {"Si": 0.0, "O": 0.43, "Hf": 0.48, "Al": 0.0, "La": 0.08}, "threshold_shift_V": -0.047, "largest_force_left_eV_per_angstrom": 0.346, "dopants": {"Al": {"effective_coordination_number": 3.92, "oxygen_bond_angstrom": 1.763, "share_of_its_oxygens_on_Si": 0.0, "share_of_its_oxygens_on_Hf": 0.62}, "La": {"effective_coordination_number": 5.22, "oxygen_bond_angstrom": 2.418, "share_of_its_oxygens_on_Si": 0.29, "share_of_its_oxygens_on_Hf": 0.58}}, "Si_O_Si_bridges": 45, "oxygens_on_one_Si": 6, "O_O_bonds": 0}, "structure_from_the_learned_potentials": {"cell_angstrom": [10.5, 10.5, 29.0], "elements": "Si O Si O O O O O O Si O O Si O O O Si O O O Si O O O Si O O O O O Si O Si Si Si Si Si Si O O O O O Si Si O O O Si O O Si O Si Si O O Si O Si O O O O Si O O O O O Si O O Hf O O O O O O O O Hf Hf O Hf O O Hf O O O O O O O O O Hf Hf Hf Hf Hf Hf Hf O Hf O O O O O Hf Hf Hf Hf O O O Hf O O O Hf O O O Hf O O O O O Hf Hf O O O O Hf O Hf O O Al O O O O La O O La La Al La La O O La O O O O", "tags": "00101001100001000111111100000101000011100011011011010110011001000110111021122122111211212121211222121211122111121121221122221122221212211212122111111111111111111111", "positions_angstrom": [[4.132, 8.754, 5.781], [2.688, 8.373, 5.079], [0.121, 9.455, 12.063], [7.721, 10.191, 6.142], [9.568, 8.221, 11.781], [3.812, 10.216, 6.389], [1.936, 1.716, 5.9], [3.96, 2.978, 10.001], [1.628, 9.207, 11.365], [5.612, 3.394, 6.493], [0.353, 2.418, 7.989], [10.269, 0.332, 6.496], [8.254, 7.881, 8.317], [9.313, 2.66, 10.197], [8.756, 3.938, 7.752], [3.432, 5.638, 8.199], [9.342, 2.672, 8.583], [1.661, 1.978, 10.441], [1.678, 4.311, 11.668], [5.392, 1.73, 12.941], [3.168, 9.241, 10.688], [5.639, 5.027, 10.49], [6.586, 4.048, 12.722], [1.584, 6.292, 9.982], [0.407, 1.832, 6.451], [3.043, 1.366, 8.169], [9.001, 9.326, 8.299], [4.945, 4.82, 6.07], [0.233, 7.231, 5.401], [3.596, 0.252, 10.326], [9.237, 6.753, 5.839], [3.289, 8.152, 9.494], [8.638, 3.799, 6.125], [2.546, 6.866, 8.824], [3.883, 5.871, 6.644], [1.753, 7.31, 5.927], [1.02, 5.762, 11.414], [6.584, 2.514, 12.174], [3.776, 0.006, 14.158], [9.83, 2.774, 5.624], [2.514, 5.866, 5.749], [5.71, 3.415, 8.097], [0.086, 2.448, 12.489], [1.563, 2.729, 11.881], [7.04, 8.724, 5.923], [8.028, 1.8, 12.401], [8.349, 3.154, 18.081], [8.46, 1.379, 8.105], [5.442, 3.567, 9.716], [9.888, 0.229, 11.332], [4.424, 7.41, 6.669], [8.786, 6.928, 11.217], [5.634, 8.903, 5.119], [6.124, 5.477, 12.033], [9.43, 1.761, 11.572], [9.16, 6.843, 7.462], [8.917, 5.226, 5.412], [3.072, 1.65, 9.727], [8.112, 7.285, 9.786], [3.354, 1.25, 6.601], [6.888, 8.104, 7.445], [9.889, 5.723, 11.227], [7.098, 3.296, 5.828], [4.581, 2.198, 6.089], [8.854, 0.055, 7.255], [5.837, 3.318, 18.495], [8.982, 7.573, 15.146], [1.863, 7.658, 7.546], [7.511, 6.407, 12.091], [4.221, 8.769, 11.789], [3.944, 1.551, 13.706], [8.114, 7.74, 5.176], [9.187, 1.552, 23.866], [6.868, 1.467, 18.588], [8.114, 4.985, 20.194], [6.378, 1.549, 23.916], [9.188, 5.054, 23.864], [1.656, 8.218, 16.288], [1.448, 3.301, 22.105], [3.943, 8.55, 23.867], [8.205, 10.322, 18.253], [5.389, 5.111, 20.061], [1.584, 8.52, 18.523], [10.482, 10.299, 23.493], [5.409, 1.511, 20.055], [4.262, 3.26, 19.859], [3.938, 1.557, 23.862], [8.208, 6.774, 18.261], [7.816, 1.551, 22.394], [6.04, 1.651, 16.618], [3.979, 6.8, 21.908], [2.122, 5.448, 16.335], [9.194, 8.552, 23.867], [0.313, 9.987, 17.986], [3.087, 10.065, 18.083], [3.935, 5.054, 23.868], [6.377, 5.05, 23.918], [3.973, 3.308, 21.908], [6.824, 5.166, 18.565], [5.232, 6.801, 23.493], [6.911, 8.534, 18.549], [2.567, 5.052, 22.392], [9.556, 3.282, 19.793], [9.552, 6.761, 19.791], [4.337, 6.859, 19.848], [6.698, 3.301, 22.104], [10.485, 6.801, 23.489], [0.113, 1.549, 19.705], [5.406, 8.559, 20.082], [8.128, 1.585, 20.254], [0.167, 4.995, 20.002], [9.224, 3.3, 21.91], [1.665, 5.101, 18.441], [4.942, 3.297, 16.571], [7.815, 5.051, 22.393], [4.208, 10.303, 19.829], [9.227, 10.299, 21.909], [1.129, 5.052, 23.915], [6.144, 4.876, 16.471], [9.547, 10.284, 19.76], [1.128, 1.55, 23.921], [6.384, 8.552, 23.919], [6.702, 10.3, 22.101], [5.228, 3.301, 23.491], [0.393, 3.593, 17.916], [3.334, 3.417, 17.959], [6.703, 6.802, 22.107], [5.235, 10.299, 23.492], [1.451, 10.301, 22.105], [3.978, 10.298, 21.91], [0.485, 6.753, 18.256], [9.228, 6.802, 21.907], [3.064, 6.904, 18.241], [2.57, 8.552, 22.393], [2.564, 1.552, 22.394], [2.903, 1.58, 20.158], [2.844, 4.999, 20.147], [1.454, 6.803, 22.099], [9.328, 4.467, 15.621], [10.478, 3.3, 23.493], [4.309, 7.581, 15.548], [7.82, 8.551, 22.394], [1.135, 8.55, 23.916], [2.835, 8.568, 20.239], [9.556, 3.154, 16.702], [6.753, 8.728, 16.438], [5.692, 10.25, 18.365], [5.152, 6.25, 13.05], [8.137, 8.545, 20.227], [0.14, 6.083, 14.997], [1.376, 6.573, 12.772], [3.93, 2.46, 15.073], [3.218, 7.929, 13.434], [1.564, 1.499, 17.834], [2.945, 6.994, 16.464], [6.773, 6.768, 15.19], [4.822, 10.0, 16.195], [6.41, 2.557, 10.551], [5.713, 6.85, 18.275], [9.805, 9.71, 15.747], [0.316, 9.613, 13.65], [0.149, 8.536, 20.031], [10.147, 1.558, 16.286], [2.74, 2.145, 12.802]]}, "structure_after_r2SCAN": {"cell_angstrom": [10.5, 10.5, 29.0], "elements": "Si O Si O O O O O O Si O O Si O O O Si O O O Si O O O Si O O O O O Si O Si Si Si Si Si Si O O O O O Si Si O O O Si O O Si O Si Si O O Si O Si O O O O Si O O O O O Si O O Hf O O O O O O O O Hf Hf O Hf O O Hf O O O O O O O O O Hf Hf Hf Hf Hf Hf Hf O Hf O O O O O Hf Hf Hf Hf O O O Hf O O O Hf O O O Hf O O O O O Hf Hf O O O O Hf O Hf O O Al O O O O La O O La La Al La La O O La O O O O", "tags": "00101001100001000111111100000101000011100011011011010110011001000110111021122122111211212121211222121211122111121121221122221122221212211212122111111111111111111111", "positions_angstrom": [[4.132, 8.754, 5.781], [2.688, 8.373, 5.079], [0.225, 9.441, 11.913], [7.721, 10.191, 6.142], [9.7, 8.182, 11.633], [3.812, 10.216, 6.389], [1.936, 1.716, 5.9], [4.0, 2.96, 10.025], [1.746, 9.175, 11.285], [5.612, 3.394, 6.493], [0.353, 2.418, 7.989], [10.269, 0.332, 6.496], [8.254, 7.881, 8.317], [9.339, 2.671, 10.195], [8.756, 3.938, 7.752], [3.432, 5.638, 8.199], [9.342, 2.672, 8.583], [1.728, 1.896, 10.466], [1.702, 4.224, 11.673], [5.456, 1.663, 12.91], [3.28, 9.216, 10.618], [5.787, 4.953, 10.413], [6.742, 3.936, 12.627], [1.643, 6.267, 10.004], [0.407, 1.832, 6.451], [3.043, 1.366, 8.169], [9.001, 9.326, 8.299], [4.945, 4.82, 6.07], [0.233, 7.231, 5.401], [3.718, 0.238, 10.296], [9.237, 6.753, 5.839], [3.344, 8.151, 9.405], [8.638, 3.799, 6.125], [2.546, 6.866, 8.824], [3.883, 5.871, 6.644], [1.753, 7.31, 5.927], [1.079, 5.693, 11.415], [6.66, 2.396, 12.099], [3.879, -0.238, 13.912], [9.83, 2.774, 5.624], [2.514, 5.866, 5.749], [5.71, 3.415, 8.097], [0.127, 2.321, 12.47], [1.609, 2.642, 11.899], [7.04, 8.724, 5.923], [8.081, 1.641, 12.323], [8.798, 3.029, 17.747], [8.46, 1.379, 8.105], [5.492, 3.497, 9.698], [9.972, 0.18, 11.12], [4.424, 7.41, 6.669], [8.882, 6.879, 11.166], [5.634, 8.903, 5.119], [6.26, 5.364, 11.943], [9.492, 1.677, 11.497], [9.16, 6.843, 7.462], [8.917, 5.226, 5.412], [3.133, 1.624, 9.727], [8.129, 7.241, 9.775], [3.354, 1.25, 6.601], [6.888, 8.104, 7.445], [9.957, 5.657, 11.18], [7.098, 3.296, 5.828], [4.581, 2.198, 6.089], [8.854, 0.055, 7.255], [6.294, 3.103, 18.105], [9.411, 7.427, 14.833], [1.863, 7.658, 7.546], [7.625, 6.343, 12.085], [4.388, 8.697, 11.638], [4.001, 1.34, 13.627], [8.114, 7.74, 5.176], [9.776, 1.344, 23.475], [7.378, 1.286, 18.236], [8.684, 4.792, 19.804], [6.967, 1.341, 23.525], [9.776, 4.846, 23.472], [2.374, 7.873, 15.92], [2.037, 3.092, 21.713], [4.532, 8.342, 23.476], [8.722, 10.154, 17.889], [5.965, 4.912, 19.666], [2.138, 8.329, 18.026], [11.071, 10.091, 23.101], [5.969, 1.303, 19.702], [4.766, 3.027, 19.498], [4.527, 1.349, 23.471], [8.747, 6.572, 17.868], [8.404, 1.343, 22.002], [6.578, 1.488, 16.218], [4.568, 6.592, 21.516], [2.87, 5.141, 16.001], [9.782, 8.344, 23.475], [0.792, 9.748, 17.475], [3.579, 9.908, 17.658], [4.524, 4.846, 23.476], [6.966, 4.842, 23.526], [4.562, 3.099, 21.516], [7.362, 4.944, 18.182], [5.821, 6.593, 23.102], [7.437, 8.35, 18.198], [3.155, 4.844, 22.0], [10.113, 3.09, 19.401], [10.122, 6.553, 19.372], [4.92, 6.666, 19.48], [7.287, 3.093, 21.712], [11.074, 6.593, 23.097], [0.666, 1.356, 19.201], [5.974, 8.372, 19.711], [8.695, 1.393, 19.86], [0.747, 4.788, 19.62], [9.813, 3.092, 21.518], [2.263, 4.852, 18.082], [5.384, 3.081, 16.255], [8.404, 4.843, 22.001], [4.701, 10.114, 19.431], [9.816, 10.091, 21.518], [1.717, 4.843, 23.523], [6.545, 4.664, 16.114], [10.131, 10.09, 19.343], [1.716, 1.342, 23.529], [6.973, 8.344, 23.527], [7.29, 10.092, 21.71], [5.816, 3.093, 23.099], [0.866, 3.467, 17.458], [3.778, 3.182, 17.666], [7.292, 6.594, 21.715], [5.824, 10.091, 23.1], [2.04, 10.093, 21.713], [4.566, 10.09, 21.519], [1.022, 6.502, 17.79], [9.816, 6.594, 21.515], [3.613, 6.649, 17.93], [3.159, 8.344, 22.002], [3.153, 1.343, 22.002], [3.469, 1.356, 19.819], [3.415, 4.78, 19.807], [2.043, 6.595, 21.708], [9.612, 4.43, 15.349], [11.067, 3.092, 23.102], [4.959, 7.462, 15.292], [8.408, 8.343, 22.003], [1.723, 8.341, 23.525], [3.395, 8.382, 19.821], [9.943, 3.074, 16.334], [7.369, 8.684, 16.056], [6.196, 10.065, 17.986], [5.235, 6.081, 12.919], [8.71, 8.35, 19.825], [0.614, 6.028, 15.073], [1.488, 6.513, 12.746], [4.052, 1.989, 15.14], [3.515, 7.729, 13.306], [1.998, 1.312, 17.173], [3.676, 6.681, 16.166], [7.286, 6.574, 14.884], [5.331, 9.862, 15.808], [6.439, 2.433, 10.489], [6.27, 6.672, 17.867], [9.7, 9.694, 15.483], [0.317, 9.718, 13.483], [0.72, 8.33, 19.563], [10.478, 1.475, 15.912], [2.787, 2.087, 12.862]]}, "run_times": ["melt and quench of 2 cells with the learned potential PET-MAD, 64 runs (164 atoms): 2,437 to 4,564 s each on 4 vCPUs (AMD EPYC, Intel Xeon).", "r²SCAN relaxation, 128 runs (164 atoms): 139 to 1,220 s each on 16 vCPUs (AMD EPYC, Intel Xeon).", "HSE06 single point, 4 runs (164 atoms): 522 to 1,167 s each on 16 vCPUs (AMD EPYC, Intel Xeon)."]}